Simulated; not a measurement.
{"formula": "Pb2UTeO8", "space_group": "P2_1/c", "property": "electric field gradients and quadrupole couplings", "method": {"name": "r²SCAN", "program": "dft", "known_error": "In our tests on 74 crystals, 83 quadrupole couplings of various elements lay typically 10% from the measured ones, and within 25% four times in five, though small ones can be far off."}, "notes": ["The gradients are for atoms at rest. Vzz is the tensor's principal value of largest size. A coupling is the size of eQVzz/h, for the isotope's tabulated quadrupole moment Q (Stone, IAEA, INDC(NDS)-0833, 2021). A site's number counts its element's sites in the structure's order. The gradients are calculated with harder PAW data than usual, which can change the gradients at elements other than U by about a tenth.", "Spin–orbit coupling is left out, which can move the gradients at and beside Pb, U and Te. In our tests it moved some heavy elements' by next to nothing, and Bi's in Bi₂Se₃ by over half.", "The remaining notes are on the crystal's structure and ground state.", "Where empty 5f levels set the gap, that in r²SCAN can be far narrower than a hybrid functional's, and we haven't tested it against measurement.", "With spin–orbit coupling a gap in r²SCAN is usually too narrow, so it needn't be nearer the real one than the gap without."], "caution": "Some of these results are doubtful; see the notes after them.", "values": {"sites": {"Pb": {"Vzz_1e21_V_per_m2": -25.3, "asymmetry": 0.82}, "U": {"Vzz_1e21_V_per_m2": 74.9, "asymmetry": 0.09, "Vzz_axis": "towards a neighbouring O"}, "Te": {"Vzz_1e21_V_per_m2": -10.3, "asymmetry": 0.35}, "O1": {"Vzz_1e21_V_per_m2": 9.54, "asymmetry": 0.27, "isotope": "17O", "quadrupole_coupling_size_MHz": 5.91, "highest_NQR_line_MHz": 1.75}, "O2": {"Vzz_1e21_V_per_m2": 9.97, "asymmetry": 0.29, "isotope": "17O", "quadrupole_coupling_size_MHz": 6.17, "highest_NQR_line_MHz": 1.82}, "O3": {"Vzz_1e21_V_per_m2": 2.22, "asymmetry": 0.27, "isotope": "17O", "quadrupole_coupling_size_MHz": 1.38, "highest_NQR_line_MHz": 0.407}, "O4": {"Vzz_1e21_V_per_m2": 11.3, "asymmetry": 0.39, "isotope": "17O", "quadrupole_coupling_size_MHz": 7.0, "highest_NQR_line_MHz": 2.04}}}, "structure": {"cell": {"a": 5.769, "b": 7.809, "c": 7.965, "beta": 90.81}, "sites": [["Pb", "4e", 0.4951, 0.1657, 0.6856], ["U", "2a", 0, 0, 0], ["Te", "2c", 0, 0, 0.5], ["O", "4e", 0.1097, 0.0274, 0.7317], ["O", "4e", 0.1296, 0.7304, 0.9961], ["O", "4e", 0.2949, 0.0662, 0.0659], ["O", "4e", 0.297, 0.0826, 0.4344]], "relaxed_in": "r²SCAN", "starting_structure": "a measured one from the Crystallography Open Database"}, "ground_state": {"method": "r²SCAN", "program": "dft", "energy_above_hull_meV_per_atom": 0, "magnetic_order": "none"}, "notes_on_the_results": {"notes": ["Among the atoms of U, Vzz lies along 2 different directions.", "Where the asymmetry is near 1, Vzz's sign and axis say little."]}, "run_times": {"this_property": ["r²SCAN single point with electric field gradients (24 atoms, 112 k-points, 800 eV cutoff): 46 s on 16 vCPUs (AMD EPYC)."]}}